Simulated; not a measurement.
{"formula": "Au2ZrAl", "space_group": "Fm-3m", "property": "electron–phonon coupling and superconductivity", "method": {"name": "An attempt at harmonic phonons and their coupling to the electrons by linear response in r²SCAN, without spin–orbit coupling", "program": "dft", "known_error": "In our tests, several metals that have been made had an imaginary phonon in PBEsol, and of the 48 that didn't, three had one in r²SCAN."}, "values": {"electron_phonon_coupling_lambda": null, "superconducting_temperature_K": null}, "structure": {"cell": {"a": 6.61}, "sites": [["Au", "8c", 0.25, 0.25, 0.25], ["Zr", "4a", 0, 0, 0], ["Al", "4b", 0.5, 0.5, 0.5]], "relaxed_in": "r²SCAN", "starting_structure": "a calculated one from the Materials Cloud three-dimensional crystals database, as copied in the data set Massive Atomic Diversity"}, "ground_state": {"method": "r²SCAN", "program": "dft", "energy_above_hull_meV_per_atom": 39, "magnetic_order": "none"}, "notes_on_the_results": {"notes": ["No value is given. In r²SCAN it has an imaginary harmonic phonon, of 2.1i meV at q = (0.75, 0.25, 0.25) in the reciprocal axes of the cell that is given. The crystal may distort, or be held by its atoms' own motion, or the functional may be wrong. A mode this small can also come from too few k-points. In that phonon, Au has 70% of the atoms' mean square displacement and Zr 26%. Of the mean square motion between Au and its nearest neighbours (Zr and Al), 16% is along the bonds and the rest across them. There were 3 runs, in which the phonons' mesh, the k-points and the Fermi surface's mesh stood for supercells of the following widths. At 14, 42 and 103 Å, some phonons came out imaginary between the calculated wavevectors. At 19, 37 and 112 Å, a calculated phonon was imaginary, at 1.8i meV. At 19, 56 and 112 Å, a calculated phonon was imaginary, at 2.1i meV. Spin–orbit coupling is left out, which may matter with Au."]}, "run_times": {"this_property": ["r²SCAN single point (4 atoms, 5×5×5 k-mesh): 2 s on 4 vCPUs (AMD EPYC 9R45).", "r²SCAN relaxation (4 atoms, 8×8×8 k-mesh, 2 steps): 3 s on 4 vCPUs (Intel Xeon 6975P-C).", "r²SCAN relaxation (4 atoms, 14×14×14 k-mesh, 2 steps): 9 s on 16 vCPUs (Intel Xeon).", "r²SCAN DFPT electron–phonon coupling with its ground state, Boltzmann resistivity and Eliashberg equations, completed despite an imaginary phonon, 2 runs (4 atoms): 2.8 min (8×8×8 k-mesh, 4×4×4 q-mesh, 24×24×24 fine k- and q-mesh) and 6.3 min (9×9×9 k-mesh, 3×3×3 q-mesh, 22×22×22 fine k- and q-mesh) on 16 vCPUs (AMD EPYC).", "r²SCAN DFPT electron–phonon coupling with its ground state, Boltzmann resistivity and Eliashberg equations, completed despite an imaginary phonon (4 atoms, 12×12×12 k-mesh, 4×4×4 q-mesh, 24×24×24 fine k- and q-mesh): 4.2 min on 60 vCPUs (Intel Xeon).", "Together these used 6.7 vCPU-hours."]}}